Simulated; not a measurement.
{"formula": "Mn2Th3N6", "space_group": "I4/mmm", "property": "band gap", "method": {"name": "HSE06, without phonons or spin–orbit coupling", "program": "dft", "known_error": "In our tests on 44 magnetic insulators of 3d metals, HSE06 missed the measured gap, mostly an edge of absorption, by 0.7 eV on average, and was usually too wide."}, "notes": ["Whether the gap is direct is judged in the zone of the magnetic cell, which is twice as large as the crystal's primitive cell and folds its bands.", "HSE06 can hold up moments and open a false gap in a compound that is really a metal, as many with one d electron or a mixed valence are.", "HSE06 with spin–orbit coupling isn't set up here for magnets.", "Spin–orbit coupling, which is left out, may change this gap.", "The remaining notes are on the crystal's structure and ground state.", "r²SCAN can give a metal moments that are too large, or that the real one lacks, and can choose the wrong order."], "caution": "The crystal's structure or ground state is in some doubt; see the notes after the results.", "values": {"band_gap_eV": 0.75, "gap_type": "indirect, but nearly direct", "least_direct_gap_eV": 0.77, "band_gap_with_spin_orbit_eV": null}, "structure": {"cell": {"a": 3.848, "c": 19.545}, "sites": [["Mn", "4e", 0, 0, 0.4065], ["Th", "2a", 0, 0, 0], ["Th", "4e", 0, 0, 0.1789], ["N", "4e", 0, 0, 0.2981], ["N", "8g", 0, 0.5, 0.0852]], "relaxed_in": "r²SCAN", "starting_structure": "a calculated one from the Alexandria database"}, "ground_state": {"method": "r²SCAN", "program": "dft", "energy_above_hull_meV_per_atom": 0, "band_gap_eV": 0.0, "band_gap_with_spin_orbit_eV": 0.0, "magnetic_order": "antiferromagnetic"}, "notes_on_the_results": {"notes": ["The structure was relaxed as a metal's, since r²SCAN leaves it no gap.", "The remaining notes are on the crystal's structure and ground state.", "The ground state's bands, in r²SCAN, touch or overlap only slightly, and that functional can close a real gap."]}, "run_times": {"this_property": ["HSE06 single point with band energies, 2 runs (22 atoms, 75 k-points, bands at 5 k-points, spin-polarised): 66 to 93 s each on 16 vCPUs.", "HSE06 single point with band energies (22 atoms, 75 k-points, bands at 5 k-points, spin-polarised): 2.0 min on 32 vCPUs (Intel Xeon).", "PBEsol+U single point, 2 runs (22 atoms, 15 k-points, spin-polarised): 22 to 23 s each on 4 vCPUs (Intel Xeon).", "PBEsol+U search for the lowest filling of the orbitals (22 atoms, 15 k-points, spin-polarised, light settings): 18 s on 4 vCPUs (Intel Xeon).", "Together these used 1.9 vCPU-hours."]}}